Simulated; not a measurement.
{"formula": "CsBiSe2", "space_group": "R3m", "property": "relaxed structure and formation energy", "method": {"name": "r²SCAN+rVV10", "program": "dft"}, "notes": ["A learned potential took the relaxation's first steps, and DFT finished it. No distortion of lower symmetry was looked for, except any that an order of spins or orbitals brings, so the crystal may be unstable against one.", "The values with spin–orbit coupling rest on a further run, with no atom moved. All the others leave it out. In our tests on four compounds of Pb, formation energies lay 0.12 eV per atom below measured enthalpies on average without the coupling, and 0.03 below with it.", "The hull is built from a list of measured and predicted phases of these elements, in the same method. Most of those were relaxed by a learned potential and then loosely by DFT, which in a few left the potential's cell as it was.", "Without spin–orbit coupling, which lowers free atoms of Tl, Pb, Bi and Po, the cohesive energy is too high.", "A label such as Se1 counts that element's sites, in the structure's order.", "The formation energy is relative to bcc Cs, rhombohedral Bi and trigonal Se.", "Without spin–orbit coupling, the gap in r²SCAN+rVV10 of a compound of Pb, Bi or Po can be far wider than the real one, as it is in PbTe and Bi₂Te₃.", "With spin–orbit coupling a gap in r²SCAN+rVV10 is usually too narrow, so it needn't be nearer the real one than the gap without."], "values": {"formation_energy_eV_per_atom": -0.916, "energy_above_hull_meV_per_atom": 8, "cohesive_energy_eV_per_atom": 3.1, "band_gap_eV": 1.35, "gap_is_direct": false, "least_direct_gap_eV": 1.67, "density_g_per_cm3": 6.19, "volume_Å3_per_atom": 33.54, "magnetic_order": "none", "formation_energy_with_spin_orbit_eV_per_atom": -0.84, "band_gap_with_spin_orbit_eV": 0.88, "least_direct_gap_with_spin_orbit_eV": 1.17, "dimensions_of_bonding": 3, "is_polar": true, "nearest_neighbours_Å": {"Bi–Se": 2.97, "Cs–Se": 3.55}, "neighbours": {"Cs": "6 Se (3 at 3.55 and 3 at 3.59 Å) [CsSe₆ trigonal prism]", "Bi": "6 Se at 2.97 Å [BiSe₆ octahedron]", "Se1": "3 Bi at 2.97 Å and 3 Cs at 3.55 Å", "Se2": "3 Bi at 2.97 Å and 3 Cs at 3.59 Å"}, "lowest_mixture_of_other_formulas": [{"formula": "Cs2Bi4Se7", "space_group": "P2_1/m", "share_of_atoms": 0.65, "formation_energy_eV_per_atom": -0.76, "structure_is_from": "the Materials Project"}, {"formula": "Cs3BiSe3", "space_group": "P2_13", "share_of_atoms": 0.35, "formation_energy_eV_per_atom": -1.15, "structure_is_from": "the Materials Project"}], "energy_above_that_mixture_meV_per_atom": -19}, "structure": {"cell": {"a": 4.291, "c": 25.237}, "sites": [["Cs", "3a", 0, 0, 0], ["Bi", "3a", 0, 0, 0.168], ["Se", "3a", 0, 0, 0.566], ["Se", "3a", 0, 0, 0.7698]], "relaxed_in": "r²SCAN+rVV10", "before_relaxation": {"source": "a calculated one from the Alexandria database", "space_group": "R3m", "cell": {"a": 4.373, "c": 25.399}, "sites": [["Cs", "3a", 0, 0, 0], ["Bi", "3a", 0, 0, 0.1683], ["Se", "3a", 0, 0, 0.5656], ["Se", "3a", 0, 0, 0.7707]]}}, "notes_on_the_results": {"notes": ["Through its 6 Se, Bi shares edges with 6 Bi. That count leaves out Cs.", "The crystal lies 8 meV per atom above another structure of this formula, one built by analogy with a form of KBiSe₂, in space group R-3m. That structure has a formation energy of −0.924 eV per atom and 33.4 Å³ per atom, and is listed with 4 atoms in its primitive cell. On its own mesh of k-points, that structure's gap is 1.4 eV in r²SCAN+rVV10.", "No moments survive from a start with parallel spins.", "The band gap is indirect, from a point near k = (0.26, 0.36, 0.97) to the zone-boundary point k = (0, 0, 1.5). The least direct gap lies at the zone-boundary point k = (0, 0, 1.5). Here k is in the reciprocal axes of the conventional cell."], "on_the_method": {"known_error": "On compounds with a large volume per atom in our tests, it missed measured formation enthalpies by 0.06 eV per atom and volumes by 1.7% on average. Its competing phases and elements may have used any of our builds. Put on one zero, their energies agreed within 0.13 meV per atom in nine of ten, but about one magnetic run in fifty ended in another state."}}, "run_times": {"relaxation_and_ground_state": ["The learned potential PET-MAD, first guess at the structure, which DFT may not use (4 atoms): 11 s on 4 vCPUs (AMD EPYC).", "r²SCAN+rVV10 single point, 3 runs (4 atoms): from 6 s (49 k-points) to 12 s (338 k-points) on 4 vCPUs (Intel Xeon), summing to 28 s.", "r²SCAN+rVV10 relaxation (4 atoms, 81 k-points, 5 steps): 11 s on 4 vCPUs (Intel Xeon).", "r²SCAN+rVV10 single point with band energies, 4 runs (4 atoms, 81 k-points): from 7 s to 13 s (both of those: bands at 15 k-points) on 4 vCPUs (Intel Xeon), summing to 40 s.", "r²SCAN+rVV10+SOC single point with band energies (4 atoms, 49 k-points, bands at 10 k-points): 13 s on 4 vCPUs (Intel Xeon).", "r²SCAN+rVV10+SOC single point with band energies (4 atoms, 49 k-points, with a search for the band edges over many further k-points): 8 s on 16 vCPUs (Intel Xeon).", "Together these used 9.0 vCPU-minutes."]}}